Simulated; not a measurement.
{"formula": "Ba2NiWO6", "space_group": "Fm-3m", "property": "relaxed structure and ground state", "method": {"name": "B3LYP", "program": "dft", "in_general": "The crystal is relaxed with density functional theory in a plane-wave PAW code, using B3LYP, a hybrid functional that was fitted to molecules, with a fifth of exact exchange, with spin. DFT starts from a learned potential's guess (PET-MAD or PET-OMat) where that lies near the starting structure, and from the starting structure too where the guess goes far. A few collinear magnetic orders are tried wherever a moment survives, and the relaxation keeps the starting symmetry unless such an order lowers it. All this is at 0 K, for perfectly ordered crystals, without zero-point energy, spin–orbit coupling, a Hubbard U or long-range dispersion forces. Here r²SCAN relaxes each crystal first and searches its magnetic orders. B3LYP then relaxes it again on a coarser k-mesh, and its energy is corrected to the usual mesh by the change that r²SCAN shows between the two. In HSE06, where we tested it, that leaves an error of about 2 meV per atom in an insulator, and up to 20 in a metal. Where both functionals give a crystal no moments and a gap of over 0.15 eV, and r²SCAN shows that the coarser mesh displaces its structure, that is corrected in the same way.", "caveats": ["Elemental Ni's magnetic order and energy are in doubt, since its d orbitals have several states. In our tests in HSE06, a ferromagnet of lower symmetry lay 0.05 eV per atom below the cubic one that was compared."]}, "notes": ["Elemental Ni's magnetic order and energy are in doubt, since its d orbitals have several states. In our tests in HSE06, a ferromagnet of lower symmetry lay 0.05 eV per atom below the cubic one that was compared."], "structure": {"cell": {"a": 8.162}, "sites": [["Ba", "8c", 0.25, 0.25, 0.25], ["Ni", "4a", 0, 0, 0], ["W", "4b", 0.5, 0.5, 0.5], ["O", "24e", 0.2629, 0, 0]], "relaxed_in": "B3LYP", "starting_structure": "a measured one from the Crystallography Open Database", "before_relaxation": {"space_group": "Fm-3m", "cell": {"a": 8.064}, "sites": [["Ba", "8c", 0.25, 0.25, 0.25], ["Ni", "4a", 0, 0, 0], ["W", "4b", 0.5, 0.5, 0.5], ["O", "24e", 0.253, 0, 0]]}}, "values": {"volume_Å3_per_atom": 13.59, "density_g_per_cm3": 7.49, "formation_energy_eV_per_atom": -2.623, "band_gap_eV": 4.86, "least_direct_gap_eV": 4.95, "magnetic_order": "antiferromagnetic", "net_spin_moment_μB_per_formula_unit": 0.0, "largest_atomic_spin_moment_μB": 1.72}, "measured": ["Measured at an unlisted temperature: a = 8.064 Å (Nomura and Kawakubo, Journal of the Physical Society of Japan 17, 1771, 1962; COD 1541639). The relaxed volume is 3.7% larger. In the measured cell, the relaxed fractional coordinates put every atom within 0.08 Å of its measured place. One Ni atom's 6 nearest O in the measured crystal lie at a mean of 2.04 Å, and in the relaxed one the same atoms lie at a mean of 2.15 Å. One W atom's 6 nearest O in the measured crystal lie at a mean of 1.99 Å, and in the relaxed one the same atoms lie at a mean of 1.94 Å. Either the calculation or the measurement may be at fault, since published coordinates are often much less sure than the cell."], "notes_on_the_results": {"notes": ["Relaxed Ba₂NiWO₆: space group Fm-3m, 10 atoms in the primitive cell, 13.59 Å³ per atom, 7.49 g/cm³", "Neighbours: Ba has 12 O at 2.89 Å [BaO₁₂ cuboctahedron]. Ni has 6 O at 2.15 Å [NiO₆ octahedron]. W has 6 O at 1.94 Å [WO₆ octahedron]. O has 1 W at 1.94 Å, 1 Ni at 2.15 Å (W–O–Ni 180°) and 4 Ba at 2.89 Å. The shortest Ba–Ni distance is 3.53 Å and Ba–W 3.53 Å.", "Formation energy: −2.623 eV per atom, from bcc Ba (space group Im-3m), ferromagnetic fcc Ni (space group Fm-3m), bcc W (space group Im-3m) and O₂ molecules.", "Magnetism: antiferromagnetic, with no net moment. Spins are opposed in half of the Ni–Ni pairs at 5.77 Å and in all at 8.16 Å. The spins form alternating (111) layers, 4.7 Å apart. The moments within atomic spheres, whose radii are about 0.4 of each atom's shortest bond and so grow with it, are Ni ±1.72, O ±0.03 μB. r²SCAN searched the magnetic orders from four collinear starts, and its best with opposed spins was then relaxed in B3LYP, as were parallel spins. In B3LYP it lies 25 meV per Ni below them. The hybrid's coarser k-mesh shifts r²SCAN's own difference between the two by 22 meV per Ni, and may shift the hybrid's by much of that. So that difference isn't given as the energy between orders. In r²SCAN itself, the best order with opposed spins lies 21 meV per Ni below parallel spins.", "r²SCAN had relaxed the crystal to 13.14 Å³ per atom.", "Band gap (B3LYP): 4.86 eV, indirect. The least direct gap is 4.95 eV. That is in the zone of the magnetic cell, which is twice as large as the crystal's primitive cell and folds its bands. On this structure r²SCAN's gap is 2.93 eV, and its least direct gap is 2.96 eV."]}, "run_times": {"this_calculation": ["r²SCAN single point, 10 runs: from 4 s (10 atoms, 4×4×4 k-mesh, light settings) to 31 s (10 atoms, 7×7×7 k-mesh, spin-polarised) on 4 vCPUs, summing to 1.9 min.", "r²SCAN single point, 2 runs (20 atoms, spin-polarised): 8 s (196 k-points) and 21 s (256 k-points) on 16 vCPUs (AMD EPYC).", "r²SCAN relaxation (10 atoms, 4×4×4 k-mesh, spin-polarised, 5 steps): 16 s on 4 vCPUs (Intel Xeon).", "B3LYP single point, 2 runs (spin-polarised): 10 s (10 atoms, 32 k-points) and 19 s (20 atoms, 16 k-points) on 16 vCPUs (AMD EPYC).", "PBEsol+U single point, 2 runs (spin-polarised): 7 s (10 atoms, 3×3×3 k-mesh) and 10 s (20 atoms, 16 k-points) on 4 vCPUs (Intel Xeon).", "B3LYP single point, 2 runs (spin-polarised): 15 s (10 atoms, 32 k-points) and 48 s (20 atoms, 16 k-points) on 16 vCPUs (AMD EPYC).", "B3LYP relaxation, 2 runs (spin-polarised, 5 steps): 33 s (10 atoms, 32 k-points) and 69 s (20 atoms, 16 k-points) on 16 vCPUs (AMD EPYC).", "r²SCAN single point with band energies, 3 runs (20 atoms, 196 k-points, spin-polarised): from 14 s (bands at 32 k-points) to 29 s (bands at 30 k-points) on 16 vCPUs (AMD EPYC), summing to 62 s.", "B3LYP single point with band energies (20 atoms, 32 k-points, bands at 3 k-points, spin-polarised): 50 s on 16 vCPUs (AMD EPYC).", "Together these used 99 vCPU-minutes."]}}